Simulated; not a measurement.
{"material": "amorphous Zr₀.₇Ti₀.₃O₂ on 4H-SiC", "family": "amorphous insulators on GaN and silicon carbide", "design": {"channel": "4H-SiC", "host": "Zr", "guest": "Ti", "share": 0.3, "nitrogen": 0}, "what": "one periodic stack of amorphous Zr₀.₇Ti₀.₃O₂ and 4H-SiC(0001), with two interfaces", "formula": "Ti9Zr21C120H24O72Si120", "method": "Quenched from the melt with the learned potential PET-MAD, and partly relaxed in r²SCAN with the channel's inner planes held. The barriers use this stack's line-up, HSE06 edges for the channel, and dielectric-dependent PBE0 edges for the vibrating glass. The channel is two mirrored halves, whose backs are capped with hydrogen and face each other across a gap.", "check_against_measurements": {"summary": "Barriers for holes were compared with 18 photoemission values from three groups, mostly of simple oxides on GaN. A change of insulator within one group's values was 0.63 eV off, against 1.03 eV for predicting no change, but among the metal oxides alone it was hardly better than predicting no change. Barriers for electrons failed the same check (1.6 eV off, no better than no change), and oxynitrides, the interface's own dipole and the other properties are unchecked.", "properties": {"barrier for holes": {"bar": "missed, with an error in a change of 0.63 eV, where 0.5 was allowed and predicting no change gives 1.03", "least_change_taken_as_resolved": "0.65 eV"}}, "failed": {"barrier for electrons": "an error in a change of 1.63 eV, against a bar of 0.50 and 1.60 for predicting no change"}}, "known_limit": "Against 12 measured cases on GaN and SiC, ten of this method's conduction edges were within about 0.8 eV, as often high as low. MgO's was about 3 eV too low, and that of an oxide of Al and Ti 1.5 eV too high. So a change in the barrier for electrons between insulators was no better than predicting none.", "caveats": ["By our own rule, a cell is partly crystallised if its cations' strongest Bragg peak is over half a perfect crystal's. Glassy ones have 0.15 to 0.4 of it, and some lie between.", "The hybrid's gaps of these glasses can miss those of real films by about 2 eV either way. Silica's is 9.9 eV against a measured 8.9 (Afanas'ev and Stesmans, 2000), and MgO's barriers on GaN are 2.3 eV for holes and 0.1 for electrons, against a measured 1.2 and 2.8 (Supardan and colleagues, 2019)."], "quench_ps": 13.8, "partly_crystallised": false, "strongest_bragg_peak_of_the_cations": 0.226, "barriers_ev": {"electrons": -0.073, "holes": 1.913}, "r2scan_gap_at_one_k_point_ev": 1.948, "largest_force_left_ev_angstrom": 0.103, "structure_from_learned_potential": {"lattice_angstrom": [[9.228, 5.328, 0.0], [-9.228, 5.328, 0.0], [0.0, 0.0, 43.019]], "sites_fractional": [["Si", 0.9977, 0.5028, 0.638], ["Si", 0.1693, 0.8396, 0.6366], ["Si", 0.9983, 0.0013, 0.6399], ["Si", 0.1653, 0.3368, 0.6374], ["Si", 0.3348, 0.6683, 0.6371], ["Si", 0.3369, 0.1719, 0.6374], ["Si", 0.5012, 0.5008, 0.6357], ["Si", 0.6658, 0.8434, 0.6384], ["Si", 0.4974, 0.0045, 0.6355], ["Si", 0.6672, 0.3389, 0.6366], ["Si", 0.8351, 0.6699, 0.6363], ["Si", 0.8314, 0.1707, 0.6382], ["C", 0.1663, 0.669, 0.6234], ["C", 0.333, 0.0047, 0.6215], ["C", 0.1657, 0.1683, 0.6244], ["C", 0.3328, 0.5008, 0.6219], ["C", 0.4989, 0.837, 0.6222], ["C", 0.5011, 0.3357, 0.6212], ["C", 0.6676, 0.6738, 0.6237], ["C", 0.8351, 0.0053, 0.6235], ["C", 0.667, 0.1705, 0.6224], ["C", 0.834, 0.5031, 0.6218], ["C", 0.0013, 0.8382, 0.6229], ["C", 0.9983, 0.336, 0.6232], ["Si", 0.1663, 0.6668, 0.579], ["Si", 0.3332, 0.0009, 0.5782], ["Si", 0.1662, 0.1666, 0.5795], ["Si", 0.3329, 0.4997, 0.5784], ["Si", 0.4999, 0.8337, 0.5786], ["Si", 0.5001, 0.3334, 0.5781], ["Si", 0.6668, 0.6684, 0.5791], ["Si", 0.8339, 0.001, 0.5792], ["Si", 0.667, 0.1674, 0.5786], ["Si", 0.8335, 0.5004, 0.5784], ["Si", 0.0003, 0.8347, 0.5789], ["Si", 0.9994, 0.3336, 0.579], ["C", 0.1667, 0.5, 0.564], ["C", 0.3333, 0.8333, 0.564], ["C", 0.1667, 1.0, 0.564], ["C", 0.3333, 0.3333, 0.564], ["C", 0.5, 0.6667, 0.564], ["C", 0.5, 0.1667, 0.564], ["C", 0.6667, 0.5, 0.564], ["C", 0.8333, 0.8333, 0.564], ["C", 0.6667, 1.0, 0.564], ["C", 0.8333, 0.3333, 0.564], ["C", 0.0, 0.6667, 0.564], ["C", 0.0, 0.1667, 0.564], ["Si", 0.1667, 0.5, 0.52], ["Si", 0.3333, 0.8333, 0.52], ["Si", 0.1667, 1.0, 0.52], ["Si", 0.3333, 0.3333, 0.52], ["Si", 0.5, 0.6667, 0.52], ["Si", 0.5, 0.1667, 0.52], ["Si", 0.6667, 0.5, 0.52], ["Si", 0.8333, 0.8333, 0.52], ["Si", 0.6667, 1.0, 0.52], ["Si", 0.8333, 0.3333, 0.52], ["Si", 0.0, 0.6667, 0.52], ["Si", 0.0, 0.1667, 0.52], ["C", 0.1667, 0.6667, 0.5053], ["C", 0.3333, 0.0, 0.5053], ["C", 0.1667, 0.1667, 0.5053], ["C", 0.3333, 0.5, 0.5053], ["C", 0.5, 0.8333, 0.5053], ["C", 0.5, 0.3333, 0.5053], ["C", 0.6667, 0.6667, 0.5053], ["C", 0.8333, 0.0, 0.5053], ["C", 0.6667, 0.1667, 0.5053], ["C", 0.8333, 0.5, 0.5053], ["C", 0.0, 0.8333, 0.5053], ["C", 0.0, 0.3333, 0.5053], ["Si", 0.1667, 0.6667, 0.4614], ["Si", 0.3333, 0.0, 0.4614], ["Si", 0.1667, 0.1667, 0.4614], ["Si", 0.3333, 0.5, 0.4614], ["Si", 0.5, 0.8333, 0.4614], ["Si", 0.5, 0.3333, 0.4614], ["Si", 0.6667, 0.6667, 0.4614], ["Si", 0.8333, 0.0, 0.4614], ["Si", 0.6667, 0.1667, 0.4614], ["Si", 0.8333, 0.5, 0.4614], ["Si", 0.0, 0.8333, 0.4614], ["Si", 0.0, 0.3333, 0.4614], ["C", 1.0, 0.5, 0.4469], ["C", 0.1667, 0.8333, 0.4469], ["C", 0.0, 0.0, 0.4469], ["C", 0.1667, 0.3333, 0.4469], ["C", 0.3333, 0.6667, 0.4469], ["C", 0.3333, 0.1667, 0.4469], ["C", 0.5, 0.5, 0.4469], ["C", 0.6667, 0.8333, 0.4469], ["C", 0.5, 1.0, 0.4469], ["C", 0.6667, 0.3333, 0.4469], ["C", 0.8333, 0.6667, 0.4469], ["C", 0.8333, 0.1667, 0.4469], ["Si", 1.0, 0.5, 0.4029], ["Si", 0.1667, 0.8333, 0.4029], ["Si", 0.0, 0.0, 0.4029], ["Si", 0.1667, 0.3333, 0.4029], ["Si", 0.3333, 0.6667, 0.4029], ["Si", 0.3333, 0.1667, 0.4029], ["Si", 0.5, 0.5, 0.4029], ["Si", 0.6667, 0.8333, 0.4029], ["Si", 0.5, 1.0, 0.4029], ["Si", 0.6667, 0.3333, 0.4029], ["Si", 0.8333, 0.6667, 0.4029], ["Si", 0.8333, 0.1667, 0.4029], ["C", 0.1667, 0.6667, 0.3882], ["C", 0.3333, 0.0, 0.3882], ["C", 0.1667, 0.1667, 0.3882], ["C", 0.3333, 0.5, 0.3882], ["C", 0.5, 0.8333, 0.3882], ["C", 0.5, 0.3333, 0.3882], ["C", 0.6667, 0.6667, 0.3882], ["C", 0.8333, 0.0, 0.3882], ["C", 0.6667, 0.1667, 0.3882], ["C", 0.8333, 0.5, 0.3882], ["C", 0.0, 0.8333, 0.3882], ["C", 0.0, 0.3333, 0.3882], ["H", 0.1667, 0.6667, 0.3634], ["H", 0.3333, 0.0, 0.3634], ["H", 0.1667, 0.1667, 0.3634], ["H", 0.3333, 0.5, 0.3634], ["H", 0.5, 0.8333, 0.3634], ["H", 0.5, 0.3333, 0.3634], ["H", 0.6667, 0.6667, 0.3634], ["H", 0.8333, 0.0, 0.3634], ["H", 0.6667, 0.1667, 0.3634], ["H", 0.8333, 0.5, 0.3634], ["H", 0.0, 0.8333, 0.3634], ["H", 0.0, 0.3333, 0.3634], ["Si", 0.0013, 0.5024, 0.0004], ["Si", 0.1695, 0.8364, 0.0019], ["Si", 0.9997, 0.0022, 0.9988], ["Si", 0.169, 0.3321, 0.9992], ["Si", 0.335, 0.667, 0.0009], ["Si", 0.3307, 0.1636, 0.0011], ["Si", 0.5, 0.4995, 0.001], ["Si", 0.6673, 0.8324, 0.0005], ["Si", 0.498, 0.0002, 0.9988], ["Si", 0.6709, 0.3357, 0.9993], ["Si", 0.8364, 0.6691, 0.9996], ["Si", 0.8329, 0.1681, 0.9989], ["C", 0.1682, 0.6679, 0.0148], ["C", 0.335, 0.001, 0.0155], ["C", 0.1661, 0.1662, 0.0148], ["C", 0.3328, 0.499, 0.015], ["C", 0.501, 0.8356, 0.0144], ["C", 0.5006, 0.332, 0.0138], ["C", 0.6683, 0.6659, 0.0146], ["C", 0.8333, 0.0015, 0.0138], ["C", 0.6661, 0.1662, 0.0136], ["C", 0.8348, 0.5021, 0.0149], ["C", 0.0013, 0.8363, 0.0144], ["C", 0.0017, 0.3341, 0.0135], ["Si", 0.1668, 0.6666, 0.0587], ["Si", 0.3338, 0.0003, 0.059], ["Si", 0.1663, 0.1664, 0.0585], ["Si", 0.3329, 0.4995, 0.0587], ["Si", 0.5003, 0.8342, 0.0584], ["Si", 0.5003, 0.3331, 0.0583], ["Si", 0.6671, 0.6665, 0.0585], ["Si", 0.8334, 0.0005, 0.0581], ["Si", 0.6665, 0.1663, 0.058], ["Si", 0.8334, 0.5003, 0.0585], ["Si", 1.0, 0.8341, 0.0584], ["Si", 0.0003, 0.3333, 0.058], ["C", 0.1667, 0.5, 0.073], ["C", 0.3333, 0.8333, 0.073], ["C", 0.1667, 1.0, 0.073], ["C", 0.3333, 0.3333, 0.073], ["C", 0.5, 0.6667, 0.073], ["C", 0.5, 0.1667, 0.073], ["C", 0.6667, 0.5, 0.073], ["C", 0.8333, 0.8333, 0.073], ["C", 0.6667, 1.0, 0.073], ["C", 0.8333, 0.3333, 0.073], ["C", 0.0, 0.6667, 0.073], ["C", 0.0, 0.1667, 0.073], ["Si", 0.1667, 0.5, 0.1171], ["Si", 0.3333, 0.8333, 0.1171], ["Si", 0.1667, 1.0, 0.1171], ["Si", 0.3333, 0.3333, 0.1171], ["Si", 0.5, 0.6667, 0.1171], ["Si", 0.5, 0.1667, 0.1171], ["Si", 0.6667, 0.5, 0.1171], ["Si", 0.8333, 0.8333, 0.1171], ["Si", 0.6667, 1.0, 0.1171], ["Si", 0.8333, 0.3333, 0.1171], ["Si", 0.0, 0.6667, 0.1171], ["Si", 0.0, 0.1667, 0.1171], ["C", 0.1667, 0.6667, 0.1317], ["C", 0.3333, 0.0, 0.1317], ["C", 0.1667, 0.1667, 0.1317], ["C", 0.3333, 0.5, 0.1317], ["C", 0.5, 0.8333, 0.1317], ["C", 0.5, 0.3333, 0.1317], ["C", 0.6667, 0.6667, 0.1317], ["C", 0.8333, 0.0, 0.1317], ["C", 0.6667, 0.1667, 0.1317], ["C", 0.8333, 0.5, 0.1317], ["C", 0.0, 0.8333, 0.1317], ["C", 0.0, 0.3333, 0.1317], ["Si", 0.1667, 0.6667, 0.1756], ["Si", 0.3333, 0.0, 0.1756], ["Si", 0.1667, 0.1667, 0.1756], ["Si", 0.3333, 0.5, 0.1756], ["Si", 0.5, 0.8333, 0.1756], ["Si", 0.5, 0.3333, 0.1756], ["Si", 0.6667, 0.6667, 0.1756], ["Si", 0.8333, 0.0, 0.1756], ["Si", 0.6667, 0.1667, 0.1756], ["Si", 0.8333, 0.5, 0.1756], ["Si", 0.0, 0.8333, 0.1756], ["Si", 0.0, 0.3333, 0.1756], ["C", 1.0, 0.5, 0.1901], ["C", 0.1667, 0.8333, 0.1901], ["C", 0.0, 0.0, 0.1901], ["C", 0.1667, 0.3333, 0.1901], ["C", 0.3333, 0.6667, 0.1901], ["C", 0.3333, 0.1667, 0.1901], ["C", 0.5, 0.5, 0.1901], ["C", 0.6667, 0.8333, 0.1901], ["C", 0.5, 1.0, 0.1901], ["C", 0.6667, 0.3333, 0.1901], ["C", 0.8333, 0.6667, 0.1901], ["C", 0.8333, 0.1667, 0.1901], ["Si", 1.0, 0.5, 0.2341], ["Si", 0.1667, 0.8333, 0.2341], ["Si", 0.0, 0.0, 0.2341], ["Si", 0.1667, 0.3333, 0.2341], ["Si", 0.3333, 0.6667, 0.2341], ["Si", 0.3333, 0.1667, 0.2341], ["Si", 0.5, 0.5, 0.2341], ["Si", 0.6667, 0.8333, 0.2341], ["Si", 0.5, 1.0, 0.2341], ["Si", 0.6667, 0.3333, 0.2341], ["Si", 0.8333, 0.6667, 0.2341], ["Si", 0.8333, 0.1667, 0.2341], ["C", 0.1667, 0.6667, 0.2488], ["C", 0.3333, 0.0, 0.2488], ["C", 0.1667, 0.1667, 0.2488], ["C", 0.3333, 0.5, 0.2488], ["C", 0.5, 0.8333, 0.2488], ["C", 0.5, 0.3333, 0.2488], ["C", 0.6667, 0.6667, 0.2488], ["C", 0.8333, 0.0, 0.2488], ["C", 0.6667, 0.1667, 0.2488], ["C", 0.8333, 0.5, 0.2488], ["C", 0.0, 0.8333, 0.2488], ["C", 0.0, 0.3333, 0.2488], ["H", 0.1667, 0.6667, 0.2736], ["H", 0.3333, 0.0, 0.2736], ["H", 0.1667, 0.1667, 0.2736], ["H", 0.3333, 0.5, 0.2736], ["H", 0.5, 0.8333, 0.2736], ["H", 0.5, 0.3333, 0.2736], ["H", 0.6667, 0.6667, 0.2736], ["H", 0.8333, 0.0, 0.2736], ["H", 0.6667, 0.1667, 0.2736], ["H", 0.8333, 0.5, 0.2736], ["H", 0.0, 0.8333, 0.2736], ["H", 0.0, 0.3333, 0.2736], ["O", 0.4263, 0.3868, 0.7306], ["Zr", 0.7375, 0.7872, 0.8232], ["Zr", 0.3318, 0.0015, 0.9315], ["O", 0.4719, 0.2133, 0.7885], ["Ti", 0.6414, 0.02, 0.6997], ["Ti", 0.8151, 0.3357, 0.9314], ["O", 0.9943, 0.0131, 0.9609], ["Ti", 0.5177, 0.8211, 0.756], ["O", 0.177, 0.8426, 0.9634], ["O", 0.7848, 0.3782, 0.7926], ["O", 0.4436, 0.8762, 0.7223], ["Zr", 0.898, 0.9496, 0.721], ["O", 0.1466, 0.8418, 0.9048], ["O", 0.5184, 0.9684, 0.7837], ["O", 0.2327, 0.6137, 0.8956], ["O", 0.8218, 0.1738, 0.6773], ["O", 0.1171, 0.0209, 0.8624], ["O", 0.9791, 0.2588, 0.8515], ["O", 0.6274, 0.7705, 0.7835], ["O", 0.3559, 0.1797, 0.675], ["Zr", 0.159, 0.2157, 0.852], ["O", 0.489, 0.498, 0.9628], ["O", 0.6217, 0.1702, 0.7264], ["O", 0.9355, 0.4378, 0.7338], ["O", 0.5555, 0.6027, 0.8454], ["O", 0.1599, 0.3483, 0.6758], ["O", 0.3441, 0.6594, 0.6745], ["O", 0.3473, 0.6679, 0.9628], ["O", 0.6671, 0.3491, 0.6744], ["Ti", 0.7997, 0.0771, 0.8539], ["O", 0.6672, 0.8793, 0.6759], ["O", 0.1794, 0.4772, 0.726], ["Ti", 0.531, 0.4361, 0.826], ["O", 0.3837, 0.9915, 0.8674], ["O", 0.8562, 0.6796, 0.9615], ["O", 0.3936, 0.287, 0.85], ["O", 0.0362, 0.02, 0.7587], ["O", 0.9745, 0.1925, 0.7298], ["Zr", 0.0013, 0.1858, 0.7778], ["O", 0.9863, 0.9921, 0.6784], ["Zr", 0.2621, 0.078, 0.7809], ["O", 0.1661, 0.2362, 0.9024], ["O", 0.5187, 0.7974, 0.9086], ["O", 0.4755, 0.9994, 0.9604], ["O", 0.7074, 0.9528, 0.7335], ["O", 0.4952, 0.0125, 0.6737], ["O", 0.808, 0.1422, 0.7849], ["O", 0.6725, 0.4107, 0.8463], ["O", 0.8377, 0.1792, 0.9604], ["O", 0.6193, 0.8739, 0.8469], ["Zr", 0.3001, 0.5375, 0.8048], ["O", 0.1845, 0.8573, 0.6744], ["O", 0.6477, 0.1284, 0.8424], ["Zr", 0.3418, 0.3303, 0.931], ["O", 0.6915, 0.4592, 0.7322], ["O", 0.2478, 0.9325, 0.8127], ["Zr", 0.0075, 0.6778, 0.9353], ["O", 0.1172, 0.7219, 0.7278], ["Zr", 0.1279, 0.8507, 0.8547], ["Zr", 0.5109, 0.2757, 0.7074], ["O", 0.347, 0.7161, 0.8338], ["Ti", 0.4995, 0.6831, 0.9405], ["O", 0.496, 0.4871, 0.6733], ["Ti", 0.2785, 0.8846, 0.7112], ["Zr", 0.8856, 0.5889, 0.7113], ["O", 0.1763, 0.3178, 0.9609], ["Zr", 0.8725, 0.5539, 0.8175], ["O", 0.9754, 0.3261, 0.9142], ["O", 0.8464, 0.6663, 0.6737], ["Zr", 0.06, 0.463, 0.8767], ["O", 0.6578, 0.8143, 0.9628], ["O", 0.179, 0.1973, 0.8044], ["O", 0.8835, 0.0061, 0.8261], ["O", 0.4139, 0.1995, 0.9094], ["O", 0.5082, 0.6629, 0.7313], ["O", 0.6822, 0.229, 0.903], ["O", 0.3185, 0.6822, 0.7707], ["Zr", 0.658, 0.1953, 0.7734], ["O", 0.9854, 0.4938, 0.6765], ["Zr", 0.9731, 0.1424, 0.9288], ["Zr", 0.3584, 0.511, 0.7019], ["O", 0.9998, 0.5141, 0.9623], ["Zr", 0.6074, 0.5703, 0.7547], ["Zr", 0.4222, 0.6578, 0.8742], ["Zr", 0.4643, 0.9328, 0.8289], ["O", 0.8422, 0.0384, 0.8924], ["O", 0.914, 0.7619, 0.8367], ["O", 0.4361, 0.5229, 0.9081], ["O", 0.0302, 0.6353, 0.7848], ["O", 0.8237, 0.7388, 0.733], ["O", 0.0346, 0.6051, 0.8497], ["Ti", 0.1103, 0.5757, 0.7569], ["O", 0.1073, 0.4137, 0.7854], ["O", 0.7085, 0.5886, 0.7987], ["O", 0.9044, 0.5119, 0.906], ["O", 0.3195, 0.1516, 0.9624], ["Ti", 0.0091, 0.351, 0.7055], ["O", 0.3053, 0.0397, 0.7352], ["Zr", 0.5425, 0.2154, 0.8703], ["O", 0.6904, 0.3418, 0.9616], ["O", 0.4348, 0.4697, 0.7906], ["O", 0.2468, 0.4515, 0.8498]]}, "structure_after_r2scan": {"lattice_angstrom": [[9.228, 5.328, 0.0], [-9.228, 5.328, 0.0], [0.0, 0.0, 43.019]], "sites_fractional": [["Si", 0.9965, 0.4988, 0.637], ["Si", 0.1682, 0.8358, 0.6363], ["Si", 0.9974, 0.9977, 0.6393], ["Si", 0.1648, 0.3339, 0.6365], ["Si", 0.3335, 0.6657, 0.6373], ["Si", 0.3356, 0.1696, 0.6368], ["Si", 0.5015, 0.501, 0.6352], ["Si", 0.666, 0.8391, 0.6372], ["Si", 0.4961, 0.0007, 0.6363], ["Si", 0.666, 0.3374, 0.6373], ["Si", 0.8359, 0.6694, 0.6365], ["Si", 0.8316, 0.1673, 0.6379], ["C", 0.1655, 0.666, 0.6233], ["C", 0.3328, 0.0023, 0.6217], ["C", 0.1651, 0.1659, 0.624], ["C", 0.3325, 0.4995, 0.6218], ["C", 0.4979, 0.8344, 0.6224], ["C", 0.5011, 0.3346, 0.6215], ["C", 0.6685, 0.6715, 0.623], ["C", 0.8347, 0.0028, 0.623], ["C", 0.6656, 0.1686, 0.6235], ["C", 0.8323, 0.5009, 0.6221], ["C", 0.0014, 0.8357, 0.6226], ["C", 0.9978, 0.333, 0.6227], ["Si", 0.1663, 0.6662, 0.5789], ["Si", 0.3333, 0.0004, 0.5783], ["Si", 0.166, 0.166, 0.5792], ["Si", 0.3329, 0.4998, 0.5783], ["Si", 0.4995, 0.8333, 0.5786], ["Si", 0.5003, 0.3332, 0.5782], ["Si", 0.6672, 0.668, 0.5788], ["Si", 0.8339, 0.0006, 0.579], ["Si", 0.6665, 0.1671, 0.5789], ["Si", 0.8329, 0.4999, 0.5785], ["Si", 0.0003, 0.8341, 0.5787], ["Si", 0.9992, 0.3329, 0.5786], ["C", 0.1667, 0.5, 0.564], ["C", 0.3333, 0.8333, 0.564], ["C", 0.1667, 1.0, 0.564], ["C", 0.3333, 0.3333, 0.564], ["C", 0.5, 0.6667, 0.564], ["C", 0.5, 0.1667, 0.564], ["C", 0.6667, 0.5, 0.564], ["C", 0.8333, 0.8333, 0.564], ["C", 0.6667, 1.0, 0.564], ["C", 0.8333, 0.3333, 0.564], ["C", 0.0, 0.6667, 0.564], ["C", 0.0, 0.1667, 0.564], ["Si", 0.1667, 0.5, 0.52], ["Si", 0.3333, 0.8333, 0.52], ["Si", 0.1667, 1.0, 0.52], ["Si", 0.3333, 0.3333, 0.52], ["Si", 0.5, 0.6667, 0.52], ["Si", 0.5, 0.1667, 0.52], ["Si", 0.6667, 0.5, 0.52], ["Si", 0.8333, 0.8333, 0.52], ["Si", 0.6667, 1.0, 0.52], ["Si", 0.8333, 0.3333, 0.52], ["Si", 0.0, 0.6667, 0.52], ["Si", 0.0, 0.1667, 0.52], ["C", 0.1667, 0.6667, 0.5053], ["C", 0.3333, 0.0, 0.5053], ["C", 0.1667, 0.1667, 0.5053], ["C", 0.3333, 0.5, 0.5053], ["C", 0.5, 0.8333, 0.5053], ["C", 0.5, 0.3333, 0.5053], ["C", 0.6667, 0.6667, 0.5053], ["C", 0.8333, 0.0, 0.5053], ["C", 0.6667, 0.1667, 0.5053], ["C", 0.8333, 0.5, 0.5053], ["C", 0.0, 0.8333, 0.5053], ["C", 0.0, 0.3333, 0.5053], ["Si", 0.1667, 0.6667, 0.4614], ["Si", 0.3333, 0.0, 0.4614], ["Si", 0.1667, 0.1667, 0.4614], ["Si", 0.3333, 0.5, 0.4614], ["Si", 0.5, 0.8333, 0.4614], ["Si", 0.5, 0.3333, 0.4614], ["Si", 0.6667, 0.6667, 0.4614], ["Si", 0.8333, 0.0, 0.4614], ["Si", 0.6667, 0.1667, 0.4614], ["Si", 0.8333, 0.5, 0.4614], ["Si", 0.0, 0.8333, 0.4614], ["Si", 0.0, 0.3333, 0.4614], ["C", 1.0, 0.5, 0.4469], ["C", 0.1667, 0.8333, 0.4469], ["C", 0.0, 0.0, 0.4469], ["C", 0.1667, 0.3333, 0.4469], ["C", 0.3333, 0.6667, 0.4469], ["C", 0.3333, 0.1667, 0.4469], ["C", 0.5, 0.5, 0.4469], ["C", 0.6667, 0.8333, 0.4469], ["C", 0.5, 1.0, 0.4469], ["C", 0.6667, 0.3333, 0.4469], ["C", 0.8333, 0.6667, 0.4469], ["C", 0.8333, 0.1667, 0.4469], ["Si", 1.0, 0.5, 0.4029], ["Si", 0.1667, 0.8333, 0.4029], ["Si", 0.0, 0.0, 0.4029], ["Si", 0.1667, 0.3333, 0.4029], ["Si", 0.3333, 0.6667, 0.4029], ["Si", 0.3333, 0.1667, 0.4029], ["Si", 0.5, 0.5, 0.4029], ["Si", 0.6667, 0.8333, 0.4029], ["Si", 0.5, 1.0, 0.4029], ["Si", 0.6667, 0.3333, 0.4029], ["Si", 0.8333, 0.6667, 0.4029], ["Si", 0.8333, 0.1667, 0.4029], ["C", 0.1667, 0.6667, 0.3882], ["C", 0.3333, 0.0, 0.3882], ["C", 0.1667, 0.1667, 0.3882], ["C", 0.3333, 0.5, 0.3882], ["C", 0.5, 0.8333, 0.3882], ["C", 0.5, 0.3333, 0.3882], ["C", 0.6667, 0.6667, 0.3882], ["C", 0.8333, 0.0, 0.3882], ["C", 0.6667, 0.1667, 0.3882], ["C", 0.8333, 0.5, 0.3882], ["C", 0.0, 0.8333, 0.3882], ["C", 0.0, 0.3333, 0.3882], ["H", 0.1667, 0.6667, 0.3634], ["H", 0.3333, 0.0, 0.3634], ["H", 0.1667, 0.1667, 0.3634], ["H", 0.3333, 0.5, 0.3634], ["H", 0.5, 0.8333, 0.3634], ["H", 0.5, 0.3333, 0.3634], ["H", 0.6667, 0.6667, 0.3634], ["H", 0.8333, 0.0, 0.3634], ["H", 0.6667, 0.1667, 0.3634], ["H", 0.8333, 0.5, 0.3634], ["H", 0.0, 0.8333, 0.3634], ["H", 0.0, 0.3333, 0.3634], ["Si", 0.0004, 0.4995, 0.0005], ["Si", 0.1675, 0.8332, 0.002], ["Si", 0.9985, 0.9991, 0.9991], ["Si", 0.1681, 0.3292, 0.9989], ["Si", 0.3343, 0.6644, 0.0007], ["Si", 0.3298, 0.161, 0.0012], ["Si", 0.4987, 0.4964, 0.0009], ["Si", 0.6656, 0.8291, 0.0004], ["Si", 0.4969, 0.9973, 0.9991], ["Si", 0.6699, 0.333, 0.9994], ["Si", 0.835, 0.6661, 0.9997], ["Si", 0.8318, 0.1653, 0.999], ["C", 0.1676, 0.6655, 0.0147], ["C", 0.3335, 0.9983, 0.0155], ["C", 0.1653, 0.1638, 0.0148], ["C", 0.3318, 0.4967, 0.0148], ["C", 0.5001, 0.833, 0.0144], ["C", 0.4999, 0.3296, 0.0138], ["C", 0.6671, 0.6633, 0.0146], ["C", 0.8318, 0.9986, 0.0138], ["C", 0.6653, 0.1639, 0.0136], ["C", 0.8338, 0.4995, 0.0149], ["C", 0.9999, 0.8336, 0.0145], ["C", 0.001, 0.3316, 0.0133], ["Si", 0.1668, 0.6662, 0.0587], ["Si", 0.3335, 0.9998, 0.059], ["Si", 0.1661, 0.1661, 0.0585], ["Si", 0.3325, 0.499, 0.0585], ["Si", 0.5001, 0.8337, 0.0584], ["Si", 0.5002, 0.3327, 0.0583], ["Si", 0.6669, 0.6659, 0.0585], ["Si", 0.833, 0.9999, 0.0581], ["Si", 0.6663, 0.1658, 0.058], ["Si", 0.8332, 0.4999, 0.0585], ["Si", 0.9997, 0.8337, 0.0584], ["Si", 0.0003, 0.3329, 0.058], ["C", 0.1667, 0.5, 0.073], ["C", 0.3333, 0.8333, 0.073], ["C", 0.1667, 1.0, 0.073], ["C", 0.3333, 0.3333, 0.073], ["C", 0.5, 0.6667, 0.073], ["C", 0.5, 0.1667, 0.073], ["C", 0.6667, 0.5, 0.073], ["C", 0.8333, 0.8333, 0.073], ["C", 0.6667, 1.0, 0.073], ["C", 0.8333, 0.3333, 0.073], ["C", 0.0, 0.6667, 0.073], ["C", 0.0, 0.1667, 0.073], ["Si", 0.1667, 0.5, 0.1171], ["Si", 0.3333, 0.8333, 0.1171], ["Si", 0.1667, 1.0, 0.1171], ["Si", 0.3333, 0.3333, 0.1171], ["Si", 0.5, 0.6667, 0.1171], ["Si", 0.5, 0.1667, 0.1171], ["Si", 0.6667, 0.5, 0.1171], ["Si", 0.8333, 0.8333, 0.1171], ["Si", 0.6667, 1.0, 0.1171], ["Si", 0.8333, 0.3333, 0.1171], ["Si", 0.0, 0.6667, 0.1171], ["Si", 0.0, 0.1667, 0.1171], ["C", 0.1667, 0.6667, 0.1317], ["C", 0.3333, 0.0, 0.1317], ["C", 0.1667, 0.1667, 0.1317], ["C", 0.3333, 0.5, 0.1317], ["C", 0.5, 0.8333, 0.1317], ["C", 0.5, 0.3333, 0.1317], ["C", 0.6667, 0.6667, 0.1317], ["C", 0.8333, 0.0, 0.1317], ["C", 0.6667, 0.1667, 0.1317], ["C", 0.8333, 0.5, 0.1317], ["C", 0.0, 0.8333, 0.1317], ["C", 0.0, 0.3333, 0.1317], ["Si", 0.1667, 0.6667, 0.1756], ["Si", 0.3333, 0.0, 0.1756], ["Si", 0.1667, 0.1667, 0.1756], ["Si", 0.3333, 0.5, 0.1756], ["Si", 0.5, 0.8333, 0.1756], ["Si", 0.5, 0.3333, 0.1756], ["Si", 0.6667, 0.6667, 0.1756], ["Si", 0.8333, 0.0, 0.1756], ["Si", 0.6667, 0.1667, 0.1756], ["Si", 0.8333, 0.5, 0.1756], ["Si", 0.0, 0.8333, 0.1756], ["Si", 0.0, 0.3333, 0.1756], ["C", 1.0, 0.5, 0.1901], ["C", 0.1667, 0.8333, 0.1901], ["C", 0.0, 0.0, 0.1901], ["C", 0.1667, 0.3333, 0.1901], ["C", 0.3333, 0.6667, 0.1901], ["C", 0.3333, 0.1667, 0.1901], ["C", 0.5, 0.5, 0.1901], ["C", 0.6667, 0.8333, 0.1901], ["C", 0.5, 1.0, 0.1901], ["C", 0.6667, 0.3333, 0.1901], ["C", 0.8333, 0.6667, 0.1901], ["C", 0.8333, 0.1667, 0.1901], ["Si", 1.0, 0.5, 0.2341], ["Si", 0.1667, 0.8333, 0.2341], ["Si", 0.0, 0.0, 0.2341], ["Si", 0.1667, 0.3333, 0.2341], ["Si", 0.3333, 0.6667, 0.2341], ["Si", 0.3333, 0.1667, 0.2341], ["Si", 0.5, 0.5, 0.2341], ["Si", 0.6667, 0.8333, 0.2341], ["Si", 0.5, 1.0, 0.2341], ["Si", 0.6667, 0.3333, 0.2341], ["Si", 0.8333, 0.6667, 0.2341], ["Si", 0.8333, 0.1667, 0.2341], ["C", 0.1667, 0.6667, 0.2488], ["C", 0.3333, 0.0, 0.2488], ["C", 0.1667, 0.1667, 0.2488], ["C", 0.3333, 0.5, 0.2488], ["C", 0.5, 0.8333, 0.2488], ["C", 0.5, 0.3333, 0.2488], ["C", 0.6667, 0.6667, 0.2488], ["C", 0.8333, 0.0, 0.2488], ["C", 0.6667, 0.1667, 0.2488], ["C", 0.8333, 0.5, 0.2488], ["C", 0.0, 0.8333, 0.2488], ["C", 0.0, 0.3333, 0.2488], ["H", 0.1667, 0.6667, 0.2736], ["H", 0.3333, 0.0, 0.2736], ["H", 0.1667, 0.1667, 0.2736], ["H", 0.3333, 0.5, 0.2736], ["H", 0.5, 0.8333, 0.2736], ["H", 0.5, 0.3333, 0.2736], ["H", 0.6667, 0.6667, 0.2736], ["H", 0.8333, 0.0, 0.2736], ["H", 0.6667, 0.1667, 0.2736], ["H", 0.8333, 0.5, 0.2736], ["H", 0.0, 0.8333, 0.2736], ["H", 0.0, 0.3333, 0.2736], ["O", 0.4128, 0.3634, 0.7296], ["Zr", 0.7428, 0.7721, 0.8233], ["Zr", 0.3284, 0.992, 0.9324], ["O", 0.4676, 0.1831, 0.7856], ["Ti", 0.6505, 0.0043, 0.7007], ["Ti", 0.81, 0.3269, 0.9315], ["O", 0.9932, 0.0076, 0.9611], ["Ti", 0.5218, 0.8001, 0.7568], ["O", 0.1721, 0.8367, 0.9634], ["O", 0.7888, 0.3558, 0.7945], ["O", 0.4644, 0.8639, 0.7222], ["Zr", 0.8891, 0.8989, 0.7185], ["O", 0.1485, 0.8272, 0.9048], ["O", 0.5246, 0.9508, 0.7833], ["O", 0.2348, 0.5966, 0.895], ["O", 0.8246, 0.1678, 0.6769], ["O", 0.1175, 0.0023, 0.8627], ["O", 0.9798, 0.2414, 0.8516], ["O", 0.6392, 0.7544, 0.7829], ["O", 0.3543, 0.1779, 0.6743], ["Zr", 0.1544, 0.193, 0.8508], ["O", 0.4871, 0.492, 0.9627], ["O", 0.635, 0.1515, 0.7257], ["O", 0.9362, 0.4344, 0.7321], ["O", 0.5688, 0.5934, 0.8482], ["O", 0.1598, 0.3433, 0.675], ["O", 0.3381, 0.6563, 0.6751], ["O", 0.3464, 0.663, 0.9625], ["O", 0.6677, 0.3521, 0.6765], ["Ti", 0.7972, 0.0593, 0.8543], ["O", 0.6679, 0.8669, 0.6749], ["O", 0.1788, 0.4663, 0.7256], ["Ti", 0.5349, 0.4276, 0.8284], ["O", 0.3806, 0.9743, 0.8658], ["O", 0.8531, 0.6735, 0.9615], ["O", 0.3908, 0.2695, 0.8492], ["O", 0.0303, 0.9893, 0.7545], ["O", 0.9792, 0.187, 0.7285], ["Zr", 0.0003, 0.1627, 0.7745], ["O", 0.9839, 0.9822, 0.6774], ["Zr", 0.2597, 0.0514, 0.7795], ["O", 0.1626, 0.2232, 0.9021], ["O", 0.5186, 0.7862, 0.9078], ["O", 0.474, 0.9935, 0.9608], ["O", 0.723, 0.9324, 0.7323], ["O", 0.491, 0.0016, 0.6751], ["O", 0.8099, 0.1212, 0.7838], ["O", 0.6712, 0.392, 0.8473], ["O", 0.8362, 0.1741, 0.9604], ["O", 0.6212, 0.8584, 0.8463], ["Zr", 0.2898, 0.5146, 0.8043], ["O", 0.184, 0.8469, 0.6742], ["O", 0.6462, 0.1105, 0.8426], ["Zr", 0.3394, 0.3205, 0.9307], ["O", 0.6655, 0.4069, 0.7364], ["O", 0.2494, 0.9117, 0.8119], ["Zr", 0.0019, 0.6681, 0.9354], ["O", 0.1611, 0.7272, 0.7293], ["Zr", 0.1322, 0.8337, 0.8549], ["Zr", 0.4866, 0.2377, 0.7103], ["O", 0.3482, 0.6992, 0.8334], ["Ti", 0.4979, 0.6743, 0.9407], ["O", 0.5002, 0.4952, 0.6728], ["Ti", 0.301, 0.875, 0.7072], ["Zr", 0.8307, 0.5206, 0.7054], ["O", 0.1752, 0.313, 0.9605], ["Zr", 0.8761, 0.5371, 0.8169], ["O", 0.9704, 0.3159, 0.9139], ["O", 0.847, 0.6679, 0.6742], ["Zr", 0.0633, 0.4458, 0.8764], ["O", 0.6544, 0.8088, 0.9627], ["O", 0.1738, 0.1652, 0.8025], ["O", 0.8863, 0.9898, 0.8276], ["O", 0.4077, 0.1852, 0.9088], ["O", 0.5093, 0.6416, 0.732], ["O", 0.6755, 0.2136, 0.9037], ["O", 0.3268, 0.6655, 0.7706], ["Zr", 0.6626, 0.18, 0.7726], ["O", 0.9765, 0.4806, 0.6753], ["Zr", 0.9711, 0.1345, 0.929], ["Zr", 0.3587, 0.5044, 0.7012], ["O", 0.9994, 0.5093, 0.9623], ["Zr", 0.5987, 0.5405, 0.756], ["Zr", 0.4256, 0.6455, 0.8739], ["Zr", 0.4642, 0.9156, 0.8281], ["O", 0.8388, 0.0256, 0.8931], ["O", 0.9191, 0.7468, 0.8356], ["O", 0.4378, 0.5124, 0.9081], ["O", 0.0354, 0.619, 0.7852], ["O", 0.8025, 0.6859, 0.7323], ["O", 0.0338, 0.5871, 0.8503], ["Ti", 0.1136, 0.5706, 0.7542], ["O", 0.1049, 0.3882, 0.7839], ["O", 0.7052, 0.564, 0.7997], ["O", 0.8946, 0.5004, 0.9068], ["O", 0.3193, 0.1472, 0.9626], ["Ti", 0.0103, 0.3381, 0.7044], ["O", 0.325, 0.0334, 0.7316], ["Zr", 0.5392, 0.1974, 0.8704], ["O", 0.688, 0.3371, 0.9616], ["O", 0.4331, 0.4527, 0.7928], ["O", 0.2463, 0.4329, 0.8495]]}, "definitions": "The barrier for holes is the channel's valence edge less the insulator's, and that for electrons is the insulator's conduction edge less the channel's. By our own rule, the glass's valence edge passes over one filled level for every 20 anions, which in oxides usually puts it 0.2 to 0.7 eV under the highest, and with nitrogen can put it further. Its conduction edge passes over up to as many empty levels that are spread over fewer than ten atoms.", "run_times": ["r²SCAN and HSE06 on the channel's crystal (8 atoms): 8 s on 16 vCPUs (Intel Xeon).", "melt, quench and vibrations of the glass with PET-MAD, 6 runs (99 atoms): 1,515 to 1,631 s each on 4 vCPUs (AMD EPYC).", "r²SCAN relaxation of the glass in the DFT code, 6 runs (99 atoms): 95 to 451 s each on 16 vCPUs (AMD EPYC, Intel Xeon).", "levels of the glass in the DFT code, once with HSE06 and twice with dielectric-dependent PBE0, 6 runs (99 atoms): 178 to 382 s each on 16 vCPUs (AMD EPYC, Intel Xeon).", "melt and quench of the insulator on the channel with PET-MAD, 10 runs (270 atoms): 602 to 2,351 s each on 16 vCPUs (AMD EPYC, Intel Xeon).", "r²SCAN relaxation of the stack in the DFT code, 10 runs (366 atoms): 251 to 427 s each on 16 vCPUs (Intel Xeon)."]}